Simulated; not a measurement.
{"formula": "Ni2PdPtTe6", "space_group": "R3", "property": "band gap", "method": {"name": "HSE06, without phonons or spin–orbit coupling", "program": "dft", "known_error": "In our tests HSE06 left no gap in two magnets that are measured to have one of about 1 eV or more."}, "notes": ["The calculation keeps the crystal's symmetry, so it could miss a gap that needs orbitals or charges to order, or atoms to pair."], "structure": {"cell": {"a": 6.76, "c": 17.674}, "sites": [["Ni", "3a", 0, 0, 0], ["Ni", "3a", 0, 0, 0.499], ["Pd", "3a", 0, 0, 0.1987], ["Pt", "3a", 0, 0, 0.6965], ["Te", "9b", 0.0148, 0.3114, 0.0956], ["Te", "9b", 0.019, 0.7068, 0.5958]], "relaxed_in": "r²SCAN", "starting_structure": "a calculated one from the Alexandria database"}, "values": {"band_gap_eV": 0.0, "sizes_of_the_largest_moments_within_atomic_spheres_μB": {"Ni": 1.08}}, "ground_state": {"method": "r²SCAN", "program": "dft", "energy_above_hull_meV_per_atom": 84, "band_gap_eV": 0.0, "band_gap_with_spin_orbit_eV": 0.0, "magnetic_order": "ferrimagnetic", "kind_of_order_is_decided_in_this_method": false}, "notes_on_the_results": {"notes": ["Neither spin has a gap at the Fermi level in HSE06.", "The remaining notes are on the crystal's structure and ground state.", "The magnetic order is undecided, since the lowest states are too close to rank with confidence. Its opposed Ni moments are equal, as in an antiferromagnet, and it counts as ferrimagnetic only because no symmetry relates their sites. Only some starts reach its moments, and DFT often gives such a metal moments that the real one lacks, so this one's may not be real."]}, "run_times": {"this_property": ["HSE06 single point with band energies, 2 runs (10 atoms, 4×4×4 k-mesh, bands at 10 k-points, spin-polarised): 85 s to 1.7 min each on 16 vCPUs (AMD EPYC).", "PBEsol+U single point, 6 runs (10 atoms, 16 k-points, spin-polarised): 5 to 23 s each on 4 vCPUs, summing to 99 s.", "PBEsol+U search for the lowest filling of the orbitals (10 atoms, 16 k-points, spin-polarised, light settings): 22 s on 4 vCPUs (AMD EPYC).", "Together these used 58 vCPU-minutes."]}}